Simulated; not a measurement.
{"defect": "N in place of O", "place": "4.7 Å into the amorphous Al₂O₃ from interface 1, the Ga face, (0001), of Al₀.₂₅Ga₀.₇₅N under Al₂O₃", "stack": "Al₂O₃ on Al₀.₂₅Ga₀.₇₅N(0001)", "series": ["N on the O site of amorphous Al₂O₃ in a stack of Al₂O₃ on Al₀.₂₅Ga₀.₇₅N(0001), by its depth at interface 1, the Ga face, (0001), of Al₀.₂₅Ga₀.₇₅N under Al₂O₃"], "model": "The clean cell has 285 atoms and is 11.5 × 11.5 Å in the plane. It repeats 13 Å of Al₀.₂₅Ga₀.₇₅N and 11 Å of amorphous Al₂O₃, with no vacuum. The cell is a periodic stack of 13 Å of Al₀.₂₅Ga₀.₇₅N(0001), at GaN's r²SCAN lattice in the plane, and 11 Å of amorphous Al₂O₃, of about 3.2 g/cm³. The alloy's Al atoms lie at random, while its band edges are those of an ordered crystal. The channel's two faces have 12 N–Al, 10 Ga–O, 4 Al–O, 3 N–H and 1 Ga–H bonds. The film has just enough oxygen to close every shell. The learned potentials NEP89 and PET-MAD melted the film and cooled it over about 110 ps, with restraints that kept the faces' chosen bonds, the layers and a small dipole, and hindered its crystallising. It was chosen from several such quenches for a clean gap and a weak field in the channel, in r²SCAN, as Al₂O₃ on GaN(0001), whose elements were then changed. r²SCAN made and undid 24 defects in it, to let it settle, and relaxed its atoms and its period. A real interface has many local structures, and this is only one model. The disorder of so small a cell leaves a built-in field of about 0.6 V/nm in the film, in HSE06, which shifts its levels with depth. The Al₂O₃ has partly ordered, following the crystal, with its O in five planes, so it is no true glass, though its band edges are taken as the glass's.", "method": "Plane-wave PAW DFT in our DFT code, with waves that fade out about a cutoff of 510 eV and end at 561, the one k-point (¼, ¼, ¼) and 0.01 eV of Gaussian smearing. The meta-GGA r²SCAN and the screened hybrid HSE06 each relaxed all the atoms, at a fixed lattice. The learned potential PET-MAD, which knows no charge, relaxed 50 starts near this site and proposed 11 forms. Rough neutral single points, and then the relaxed states' orbitals, suggested which charges could be stable with the Fermi level between about -0.6 and 4.8 eV on HSE06's scale below. No charge past ±4 was tried, nor past ±2 in a cell that differs from the clean one only by an O atom or an added H. This case is an exception, as its search went on to +5. r²SCAN relaxed the likeliest forms, and some that were built by rule, with the charge +5, +3, +2, +1, 0 or −1. In each charge that it held, it also relaxed any new form among the lowest two that another learned potential found from those forms and 32 or more distortions. That search had two rounds, whose starts and forms are counted together, repeats included. The second had more and other distortions, and handed up to twice as many forms to r²SCAN. There were also starts with the guest bonded to nearby O atoms, as nitrite, sulfite or selenite, and with any H of its own as a proton beside it. HSE06 relaxed the lowest of them and further starts, with the charge +5, +4, +3, +2, +1, 0 or −1. Each charge's lowest state was then solved again, in every functional, with a free spin and a search for lower electronic states. A charge counts only if it stays at the defect. Its periodic images are removed by this study's own solution of Komsa and Pasquarello's model, with a Gaussian charge and a fitted dipole between layers of calculated permittivity, lined up at the far atoms. As a check, HSE06 relaxed each state again in a cell of twice the area, without that search. A layer's band edges are calculated apart, in the same functional on a k-mesh, and lined up by the potential at its inner atoms. They are the bulk material's, and lack a thin layer's confinement, though a monolayer's are those of the lone sheet. A crystal's have r²SCAN's shift from spin–orbit coupling, which nothing else has, and a glass's lie in the tails of its bands. No energy has vibrations or temperature.", "known_errors": "Against 10 measured levels of dangling bonds at Si and SiC under SiO₂, HSE06 was 0.58 eV off on average (28% of the gap). That failed our check, as it did no better between like cases than predicting no change. On Si its +1/0 levels were on average 0.31 eV too low (28%), and its 0/−1 levels 0.13 eV too high (12%). On SiC those of a C adatom over a second-layer C, which may not be the measured centre, were 2.01 eV too high (62%). On the hollow site, which was tried afterwards, its +1/0 level was 0.43 eV too low (13%), and its 0/−1 level 0.92 eV too high (28%). Against 46 measured levels of main-group defects in bulk crystals, placed in the middle of such stacks' channels, HSE06 gave a value for 43, and was 0.13 eV off on average (7% of the gap). That missed our marks, but beat predicting no change between like cases. Against 24 measured levels of transition metals placed likewise, HSE06 was 0.18 eV off on average (13% of the gap). That passed our check. Against 9 measured levels in insulators, which are less surely assigned, HSE06 gave a value for 7, and was 0.54 eV off on average (8% of the insulator's calculated gap), mostly too low. That missed our marks, but beat predicting no change between like cases. Against 36 measured valence offsets at insulators, HSE06 was 0.73 eV off on average (36% of their size), mostly too low. That missed our marks, but beat predicting no change between like cases. HSE06's isotropic hyperfine couplings were a median of 22% from 9 measured ones. That missed our marks, but beat predicting no change between like cases. This stack's HSE06 barrier for holes from Al₀.₂₅Ga₀.₇₅N into amorphous Al₂O₃, at its (0001) face, is 0.77 eV (77%) under the median of 2 laboratories' measurements. This stack's HSE06 barrier for electrons from Al₀.₂₅Ga₀.₇₅N into amorphous Al₂O₃, at its (0001) face, is 0.64 eV (30%) under one laboratory's measurement. A 4×4 k-mesh moved r²SCAN's formation energies of seven defects by up to 0.03 eV (about 1%) in a stack on Si that is 12 Å wide, and a Si vacancy's by 0.18 eV (about 5%) in one of 11 Å. The search for forms had one round unless the method says two, and it can miss a lower one, above all in a glass. After one round, a harder search put some charge over 0.1 eV lower in r²SCAN in 18 of 70 random defects, by 0.55 eV on average (19% of those formation energies) and up to 1.3. After two, a third round did so in 8 of 50 others, by 0.47 eV on average (23% of those formation energies) and up to 1.0. A state with fewer than two unpaired electrons had our DFT code's light search for lower electronic states, and its standard one lowered none of 180 such states. In 139 defects, VASP's r²SCAN levels on the same structures differed by 0.02 eV on average (0.8% of the first layer's HSE06 gap).", "notes": ["In HSE06 these atoms have left their sites in the clean stack, by up to 3.3 Å: in charge +5 and +4, Al178 and O217; in charge +3 and +2, O217; in charge +1, O217 and Al218. The energies and levels of such a charge include that rearrangement.", "The defect may have further levels in its own layer's wider gap, since a charge whose orbital lies in the bands of Al₀.₂₅Ga₀.₇₅N can't be kept on it here.", "A level within about 1 eV of an edge of amorphous Al₂O₃ may be that of a carrier which the glass traps by itself, beside the defect.", "At a level outside the gap of Al₀.₂₅Ga₀.₇₅N, one of the two charges would in time give its carrier to those bands. It stays at the defect here, since this thin cell's gap is wider or its own atoms hold it.", "In the cell of twice the area, the stack rearranged far from the defect in charge +5 and +4, so that gives no check."], "conventions": "Edges, levels and orbitals count from each functional's own valence edge of Al₀.₂₅Ga₀.₇₅N, where that layer comes nearest to the defect. A formation energy has the Fermi level there, and exchanges atoms with N₂ molecules and O₂ molecules. Atoms keep their numbers in the clean stack. The near atoms' places count from the defect's centre, with z across the layers. Each is at its periodic image nearest that, so a bond may cross the cell's edge. An IAO charge is an atom's charge in our DFT code's intrinsic atomic orbitals. A distortion includes any shift of whole layers against each other, which so small a cell can exaggerate.", "the_site_in_the_clean_stack_in_HSE06": {"atoms": [{"atom": "O207", "bonds_angstrom": ["Al 1.786", "Al 1.787", "Al 1.830"], "bond_angles_degrees": [115.1, 118.1, 124.6], "iao_charge": -0.9}]}, "band_edges_eV": {"HSE06": {"Al₀.₂₅Ga₀.₇₅N": {"valence": 0.0, "conduction": 3.71}, "amorphous Al₂O₃": {"valence": -0.6, "conduction": 4.84}}, "HISS": {"Al₀.₂₅Ga₀.₇₅N": {"valence": 0.0, "conduction": 4.6}, "amorphous Al₂O₃": {"valence": -0.81, "conduction": 5.7}}, "TASK": {"Al₀.₂₅Ga₀.₇₅N": {"valence": 0.0, "conduction": 3.67}, "amorphous Al₂O₃": {"valence": -0.45, "conduction": 5.67}}, "r²SCAN": {"Al₀.₂₅Ga₀.₇₅N": {"valence": 0.0, "conduction": 2.89}, "amorphous Al₂O₃": {"valence": -0.33, "conduction": 4.04}}, "G₀W₀ from HSE06, in the bulk crystal, on HSE06's scale, with no like correction to the defect's levels": {"known_error": "G₀W₀'s edges aren't shown to be better than the hybrids'. It has no vertex terms or vibrations, its gap of Si is 1.41 eV, or 26% over the 1.12 measured at room temperature, and a start from r²SCAN made seven crystals' gaps 6 to 15% narrower.", "Al₀.₂₅Ga₀.₇₅N": {"valence": -0.83, "conduction": 3.65}}}, "lowest held charges as the Fermi level rises through the gap of Al₀.₂₅Ga₀.₇₅N": {"HSE06": ["+2", "0", "−1"], "HISS": ["+4", "+2", "0", "−1"], "TASK": ["+2", "0", "−1"], "r²SCAN": ["+2", "0", "−1"]}, "charge_transition_levels": [{"charges": "+5/+4", "against Al₀.₂₅Ga₀.₇₅N": {"under the valence edge": ["HSE06", "HISS", "TASK"]}, "in_HSE06": {"both_charges_can_be_the_lowest": true, "note": "The two charges differ in their bonds, so the distortion and any relaxation energy include that rebonding, which may have a barrier.", "from the edges of Al₀.₂₅Ga₀.₇₅N, eV": {"under_conduction": 3.99}, "from the edges of amorphous Al₂O₃, eV": {"over_valence": 0.33, "under_conduction": 5.11}, "at the fixed atoms of charge +5": {"vertical_level_eV": 1.56, "relaxation_energy_eV": 1.84}}}, {"charges": "+4/+3", "eV": {"HSE06": -0.02, "HISS": 0.45, "TASK": -1.15}, "against Al₀.₂₅Ga₀.₇₅N": {"under the valence edge": ["HSE06", "TASK"], "in the gap": ["HISS"]}, "in_HSE06": {"both_charges_can_be_the_lowest": false, "note": "The two charges differ in their bonds, so the distortion and any relaxation energy include that rebonding, which may have a barrier.", "from the edges of Al₀.₂₅Ga₀.₇₅N, eV": {"over_valence": -0.02, "under_conduction": 3.74}, "from the edges of amorphous Al₂O₃, eV": {"over_valence": 0.58, "under_conduction": 4.86}, "at the fixed atoms of charge +4": {"vertical_level_eV": 3.13, "relaxation_energy_eV": 3.15}}}, {"charges": "+4/+2", "eV": {"HISS": 0.08, "TASK": -1.03}, "against Al₀.₂₅Ga₀.₇₅N": {"under the valence edge": ["HSE06", "TASK"], "in the gap": ["HISS"]}, "in_HSE06": {"both_charges_can_be_the_lowest": true, "note": "The two charges differ in their bonds, so the distortion and any relaxation energy include that rebonding, which may have a barrier.", "from the edges of Al₀.₂₅Ga₀.₇₅N, eV": {"under_conduction": 3.99}, "from the edges of amorphous Al₂O₃, eV": {"over_valence": 0.33, "under_conduction": 5.11}}}, {"charges": "+3/+2", "eV": {"TASK": -0.91}, "against Al₀.₂₅Ga₀.₇₅N": {"under the valence edge": ["HSE06", "HISS", "TASK"]}, "in_HSE06": {"both_charges_can_be_the_lowest": false, "mass_weighted_distortion_angstrom_root_u": 1.9, "from the edges of Al₀.₂₅Ga₀.₇₅N, eV": {"under_conduction": 4.24}, "from the edges of amorphous Al₂O₃, eV": {"over_valence": 0.08, "under_conduction": 5.36}, "at the fixed atoms of charge +3": {"vertical_level_eV": 1.02, "relaxation_energy_eV": 1.54}, "eV in a cell of twice the area": -0.54}}, {"charges": "+2/+1", "eV": {"HSE06": 1.44, "HISS": 1.98, "TASK": 0.76, "r²SCAN": 0.81}, "against Al₀.₂₅Ga₀.₇₅N": {"in the gap": ["HSE06", "HISS", "TASK", "r²SCAN"]}, "in_HSE06": {"both_charges_can_be_the_lowest": false, "mass_weighted_distortion_angstrom_root_u": 10.5, "note": "The two charges differ in their bonds, so the distortion and any relaxation energy include that rebonding, which may have a barrier.", "from the edges of Al₀.₂₅Ga₀.₇₅N, eV": {"over_valence": 1.44, "under_conduction": 2.27}, "from the edges of amorphous Al₂O₃, eV": {"over_valence": 2.04, "under_conduction": 3.39}, "at the fixed atoms of charge +2": {"vertical_level_eV": 3.3, "relaxation_energy_eV": 1.86}, "eV in a cell of twice the area": 1.49}}, {"charges": "+2/0", "eV": {"HSE06": 1.08, "HISS": 1.44, "r²SCAN": 0.34}, "against Al₀.₂₅Ga₀.₇₅N": {"in the gap": ["HSE06", "HISS", "TASK", "r²SCAN"]}, "in_HSE06": {"both_charges_can_be_the_lowest": true, "mass_weighted_distortion_angstrom_root_u": 11.8, "note": "The two charges differ in their bonds, so the distortion and any relaxation energy include that rebonding, which may have a barrier.", "from the edges of Al₀.₂₅Ga₀.₇₅N, eV": {"over_valence": 1.08, "under_conduction": 2.63}, "from the edges of amorphous Al₂O₃, eV": {"over_valence": 1.68, "under_conduction": 3.75}, "eV in a cell of twice the area": 1.11}}, {"charges": "+1/0", "eV": {"HSE06": 0.72, "HISS": 0.89, "TASK": -0.26, "r²SCAN": -0.13}, "against Al₀.₂₅Ga₀.₇₅N": {"in the gap": ["HSE06", "HISS"], "under the valence edge": ["TASK", "r²SCAN"]}, "in_HSE06": {"both_charges_can_be_the_lowest": false, "mass_weighted_distortion_angstrom_root_u": 14.9, "note": "The two charges differ in their bonds, so the distortion and any relaxation energy include that rebonding, which may have a barrier.", "from the edges of Al₀.₂₅Ga₀.₇₅N, eV": {"over_valence": 0.72, "under_conduction": 2.99}, "from the edges of amorphous Al₂O₃, eV": {"over_valence": 1.32, "under_conduction": 4.11}, "eV in a cell of twice the area": 0.74}}, {"charges": "0/−1", "eV": {"HSE06": 1.33, "HISS": 1.93, "TASK": 0.67, "r²SCAN": 0.83}, "against Al₀.₂₅Ga₀.₇₅N": {"in the gap": ["HSE06", "HISS", "TASK", "r²SCAN"]}, "in_HSE06": {"both_charges_can_be_the_lowest": true, "mass_weighted_distortion_angstrom_root_u": 3.6, "note": "The two charges differ in their bonds, so the distortion and any relaxation energy include that rebonding, which may have a barrier.", "from the edges of Al₀.₂₅Ga₀.₇₅N, eV": {"over_valence": 1.33, "under_conduction": 2.38}, "from the edges of amorphous Al₂O₃, eV": {"over_valence": 1.93, "under_conduction": 3.51}, "at the fixed atoms of charge 0": {"vertical_level_eV": 2.95, "relaxation_energy_eV": 1.62}, "eV in a cell of twice the area": 1.32}}], "U = E(q+1) + E(q−1) − 2E(q), in eV, by q": {"+3": {"HSE06": -0.5, "HISS": -0.74, "TASK": 0.24}, "+2": {"HSE06": 1.97, "HISS": 2.27, "TASK": 1.67}, "+1": {"HSE06": -0.72, "HISS": -1.09, "TASK": -1.01, "r²SCAN": -0.94}, "0": {"HSE06": 0.61, "HISS": 1.04, "TASK": 0.93, "r²SCAN": 0.96}}, "charge_states": [{"charge": "+5", "in_HSE06": {"net_spin_moment_mu_B": 0, "atoms": [{"atom": "N286", "bonds_angstrom": {"O281": 1.217, "O217": 1.245, "Al178": 2.0}, "bond_angles_degrees": [119.1, 120.0, 120.8], "iao_charge": 0.38}, {"atom": "O170", "bonds_angstrom": {"Al218": 1.73, "Al262": 1.79, "Al240": 1.829}, "bond_angles_degrees": [98.7, 129.6, 131.3], "iao_charge": -0.89, "iao_charge_in_the_clean_stack": -0.89}, {"atom": "Al178", "bonds_angstrom": {"O278": 1.704, "O274": 1.722, "O175": 1.753, "N286": 2.0}, "bond_angles_degrees": [90.9, 96.2, 101.6, 114.5, 119.4, 122.7], "iao_charge": 1.31, "iao_charge_in_the_clean_stack": 1.37}, {"atom": "O175", "bonds_angstrom": {"Al178": 1.753, "Al241": 1.806, "Al255": 1.911}, "bond_angles_degrees": [114.5, 117.7, 126.3], "iao_charge": -0.87, "iao_charge_in_the_clean_stack": -0.88}, {"atom": "Al218", "bonds_angstrom": {"O170": 1.73, "O197": 1.731, "O176": 1.91, "O225": 1.913, "O281": 2.078}, "iao_charge": 1.34, "iao_charge_in_the_clean_stack": 1.36}, {"atom": "O177", "bonds_angstrom": {"Al214": 1.814, "Al174": 1.816, "Al255": 1.941}, "bond_angles_degrees": [90.0, 125.0, 144.5], "iao_charge": -0.88, "iao_charge_in_the_clean_stack": -0.92}, {"atom": "Al200", "bonds_angstrom": {"O162": 1.779, "O157": 1.837, "O161": 1.839, "O278": 1.897, "O232": 1.931}, "iao_charge": 1.32, "iao_charge_in_the_clean_stack": 1.29}, {"atom": "O197", "bonds_angstrom": {"Al218": 1.731, "Al230": 1.856, "Al275": 1.86}, "bond_angles_degrees": [97.5, 99.0, 101.6], "iao_charge": -0.92, "iao_charge_in_the_clean_stack": -0.89}], "new_bonds_angstrom": {"O170–Al218": 1.73, "Al174–O177": 1.82, "O175–Al178": 1.75, "O176–Al218": 1.91, "Al178–O274": 1.72, "Al178–O278": 1.7, "Al178–N286": 2.0, "O197–Al218": 1.73, "Al209–O261": 1.89, "O217–N286": 1.25, "Al218–O225": 1.91, "Al218–O281": 2.08, "Al224–O265": 2.02, "O281–N286": 1.22}, "broken_bonds_angstrom": {"O170–Al178": 5.37, "O175–Al218": 5.87, "O177–Al200": 2.65, "Al178–O197": 4.1, "Al178–O281": 2.81, "Al196–O234": 2.99, "Al202–O265": 2.99, "Al203–O237": 2.33, "Al209–O217": 4.25, "Al218–O274": 4.56, "Al218–O278": 4.72, "Al248–O281": 3.09, "Al273–O281": 3.26}, "largest_move_of_a_host_atom_angstrom": {"within 5 Å": 4.41, "beyond": 0.7}, "localised_orbitals": [{"eV": 0.61, "spin": "both", "filling": 0.0, "share_on_the_near_atoms": 0.97, "largest_shares": {"N286": 0.45, "O281": 0.23, "O217": 0.21}}], "included_correction_for_periodic_images_eV": 2.75, "near_atoms_angstrom": {"O217": [-0.47, -0.46, -0.03], "N286": [-0.1, 0.71, 0.14], "O281": [-0.92, 1.56, 0.41], "Al174": [0.74, -1.81, -0.65], "Al178": [1.81, 1.23, -0.16], "O175": [2.66, -0.15], "O215": [1.05, 0.67, 2.52], "O278": [1.74, 1.23, -1.86], "O206": [-0.03, -1.98, -2.21], "O197": [-1.89, 1.33, -1.92], "Al273": [-0.44, -0.12, 3.16], "O274": [1.58, 2.7, 0.7], "O177": [2.34, -1.62, -1.47], "O169": [0.72, -3.09, 0.49], "O205": [-0.85, -1.75, 2.63], "Al218": [-2.74, 1.9, -0.53], "Al241": [2.5, -0.44, 2.3], "O170": [-3.49, 0.87, 0.65], "Al214": [1.58, -2.06, -3.06], "Al255": [3.96, -0.94, -0.63], "Al230": [-1.29, 2.92, -2.67], "O157": [1.48, -0.55, -3.91], "Al200": [2.86, 0.39, -3.13], "O225": [-2.39, 3.66, -1.17], "Al262": [-4.49, -0.59, 0.41], "Al240": [-3.69, 1.05, 2.46], "Al275": [-3.34, 1.07, -3.06], "O232": [4.33, 0.42, -1.88], "O176": [-4.41, 2.11, -1.44], "O162": [2.84, 1.95, -4.0], "O161": [4.06, -3.91]}}}, {"charge": "+4", "formation_energy_eV": {"HSE06": 3.61, "HISS": 2.28}, "in_HSE06": {"net_spin_moment_mu_B": 1, "atoms": [{"atom": "N286", "bonds_angstrom": {"O217": 1.317, "O281": 1.326, "Al178": 1.89}, "bond_angles_degrees": [114.5, 115.8, 126.0], "iao_charge": 0.14}, {"atom": "O170", "bonds_angstrom": {"Al218": 1.75, "Al262": 1.779, "Al240": 1.816}, "bond_angles_degrees": [98.9, 124.7, 136.0], "iao_charge": -0.89, "iao_charge_in_the_clean_stack": -0.89}, {"atom": "Al178", "bonds_angstrom": {"O278": 1.71, "O274": 1.732, "O175": 1.776, "N286": 1.89}, "bond_angles_degrees": [94.1, 102.4, 106.7, 111.5, 118.8, 119.2], "iao_charge": 1.31, "iao_charge_in_the_clean_stack": 1.37}, {"atom": "O175", "bonds_angstrom": {"Al178": 1.776, "Al241": 1.794, "Al255": 1.905}, "bond_angles_degrees": [116.9, 117.6, 124.9], "iao_charge": -0.87, "iao_charge_in_the_clean_stack": -0.88}, {"atom": "Al218", "bonds_angstrom": {"O197": 1.733, "O170": 1.75, "O281": 1.878, "O225": 1.937, "O176": 2.166}, "iao_charge": 1.35, "iao_charge_in_the_clean_stack": 1.36}, {"atom": "O177", "bonds_angstrom": {"Al214": 1.802, "Al174": 1.857, "Al255": 1.933}, "bond_angles_degrees": [90.8, 124.8, 143.4], "iao_charge": -0.88, "iao_charge_in_the_clean_stack": -0.92}, {"atom": "Al200", "bonds_angstrom": {"O162": 1.784, "O161": 1.843, "O157": 1.846, "O278": 1.867, "O232": 1.928}, "iao_charge": 1.32, "iao_charge_in_the_clean_stack": 1.29}, {"atom": "O197", "bonds_angstrom": {"Al218": 1.733, "Al230": 1.837, "Al275": 1.874}, "bond_angles_degrees": [97.6, 101.7, 102.3], "iao_charge": -0.92, "iao_charge_in_the_clean_stack": -0.89}], "new_bonds_angstrom": {"O170–Al218": 1.75, "Al174–O177": 1.86, "O175–Al178": 1.78, "O176–Al218": 2.17, "Al178–O274": 1.73, "Al178–O278": 1.71, "Al178–N286": 1.89, "O197–Al218": 1.73, "Al204–O267": 2.29, "Al209–O261": 1.89, "O217–N286": 1.32, "Al218–O225": 1.94, "Al218–O281": 1.88, "Al224–O265": 2.02, "O281–N286": 1.33}, "broken_bonds_angstrom": {"O170–Al178": 5.31, "O175–Al218": 5.63, "O177–Al200": 2.69, "Al178–O197": 3.95, "Al178–O281": 2.88, "Al196–O234": 2.96, "Al202–O265": 2.93, "Al203–O237": 2.3, "Al209–O217": 4.32, "Al218–O274": 4.37, "Al218–O278": 4.6, "Al248–O281": 2.69, "Al273–O281": 2.99}, "largest_move_of_a_host_atom_angstrom": {"within 5 Å": 4.19, "beyond": 0.67}, "hirshfeld_spins": {"N286": 0.55, "O217": 0.21, "O281": 0.13}, "hyperfine_couplings_MHz": [{"atom": "N286", "isotope": "N-14", "isotropic": 45.2, "principal_values": [5.2, 6.4, 124.1]}, {"atom": "O217", "isotope": "O-17", "isotropic": -23.1, "principal_values": [-99.9, 14.3, 16.3]}, {"atom": "O281", "isotope": "O-17", "isotropic": -10.1, "principal_values": [-53.3, 10.0, 13.0]}, {"atom": "Al218", "isotope": "Al-27", "isotropic": 41.0, "principal_values": [37.3, 37.9, 47.7]}], "localised_orbitals": [{"eV": -1.2, "spin": "up", "filling": 1.0, "share_on_the_near_atoms": 0.47, "largest_shares": {"N286": 0.22, "O217": 0.12, "O281": 0.09, "H159": 0.04}}, {"eV": -1.2, "spin": "up", "filling": 1.0, "share_on_the_near_atoms": 0.48, "largest_shares": {"N286": 0.22, "O217": 0.12, "O281": 0.09, "H159": 0.04}}, {"eV": 2.4, "spin": "down", "filling": 0.0, "share_on_the_near_atoms": 0.94, "largest_shares": {"O217": 0.19, "O281": 0.12}}], "included_correction_for_periodic_images_eV": 1.7, "near_atoms_angstrom": {"O217": [-0.4, -0.48, 0.23], "N286": [-0.12, 0.8, 0.14], "Al174": [0.68, -1.73, -0.57], "O281": [-1.02, 1.6, 0.69], "Al178": [1.7, 1.23, -0.17], "O175": [2.65, -0.11, 0.51], "O215": [1.08, 0.69, 2.55], "O278": [1.79, 1.25, -1.87], "O206": [-0.05, -1.94, -2.16], "O197": [-1.85, 1.33, -1.89], "Al273": [-0.46, -0.1, 3.08], "O177": [2.32, -1.61, -1.43], "Al218": [-2.53, 1.88, -0.4], "O169": [0.71, -3.1, 0.5], "O274": [1.62, 2.72, 0.7], "O205": [-0.87, -1.78, 2.68], "Al241": [2.5, -0.43, 2.27], "O170": [-3.54, 0.88, 0.61], "Al214": [1.55, -2.05, -3.01], "Al255": [3.94, -0.92, -0.63], "Al230": [-1.27, 2.9, -2.65], "O157": [1.48, -0.55, -3.89], "Al200": [2.87, 0.4, -3.13], "O225": [-2.36, 3.66, -1.15], "Al240": [-3.69, 1.04, 2.42], "Al262": [-4.5, -0.61, 0.39], "Al275": [-3.38, 1.1, -2.96], "O232": [4.35, 0.41, -1.89], "O176": [-4.38, 2.07, -1.5], "O162": [2.85, 1.95, -4.01], "O161": [4.06, -0.77, -3.92]}}}, {"charge": "+3", "formation_energy_eV": {"HSE06": 3.58, "HISS": 2.73}, "in_HSE06": {"net_spin_moment_mu_B": 0, "atoms": [{"atom": "N286", "bonds_angstrom": {"O217": 1.212, "Al174": 1.911, "Al178": 1.972}, "bond_angles_degrees": [108.9, 110.6, 140.0], "iao_charge": -0.11}, {"atom": "O170", "bonds_angstrom": {"Al218": 1.717, "Al262": 1.771, "Al240": 1.848}, "bond_angles_degrees": [100.3, 116.8, 135.9], "iao_charge": -0.9, "iao_charge_in_the_clean_stack": -0.89}, {"atom": "Al178", "bonds_angstrom": {"O274": 1.725, "O278": 1.733, "O175": 1.79, "N286": 1.972}, "bond_angles_degrees": [87.9, 92.8, 110.8, 111.5, 123.5, 124.6], "iao_charge": 1.32, "iao_charge_in_the_clean_stack": 1.37}, {"atom": "Al174", "bonds_angstrom": {"O169": 1.709, "O206": 1.758, "O177": 1.787, "N286": 1.911}, "bond_angles_degrees": [91.2, 95.8, 109.9, 113.5, 120.2, 122.2], "iao_charge": 1.32, "iao_charge_in_the_clean_stack": 1.33}, {"atom": "O217", "bonds_angstrom": {"N286": 1.212, "Al218": 1.935}, "bond_angles_degrees": [116.4], "iao_charge": -0.13, "iao_charge_in_the_clean_stack": -0.96}, {"atom": "O175", "bonds_angstrom": {"Al178": 1.79, "Al241": 1.814, "Al255": 1.856}, "bond_angles_degrees": [112.3, 118.4, 128.7], "iao_charge": -0.88, "iao_charge_in_the_clean_stack": -0.88}, {"atom": "Al218", "bonds_angstrom": {"O170": 1.717, "O197": 1.718, "O281": 1.767, "O217": 1.935}, "bond_angles_degrees": [88.3, 90.2, 100.1, 105.2, 116.3, 138.2], "iao_charge": 1.38, "iao_charge_in_the_clean_stack": 1.36}, {"atom": "O177", "bonds_angstrom": {"Al174": 1.787, "Al214": 1.805, "Al255": 1.966}, "bond_angles_degrees": [89.2, 121.0, 148.3], "iao_charge": -0.88, "iao_charge_in_the_clean_stack": -0.92}], "new_bonds_angstrom": {"O170–Al218": 1.72, "Al174–O177": 1.79, "Al174–N286": 1.91, "O175–Al178": 1.79, "Al178–O274": 1.73, "Al178–O278": 1.73, "Al178–N286": 1.97, "O197–Al218": 1.72, "Al209–O261": 1.92, "O217–Al218": 1.93, "O217–N286": 1.21, "Al218–O281": 1.77}, "broken_bonds_angstrom": {"O170–Al178": 5.18, "Al174–O217": 2.6, "O175–Al218": 4.95, "O177–Al200": 2.61, "Al178–O197": 3.8, "Al178–O281": 3.21, "Al196–O234": 3.01, "Al209–O217": 3.94, "Al218–O274": 3.69, "Al218–O278": 4.17}, "largest_move_of_a_host_atom_angstrom": {"within 5 Å": 3.5, "beyond": 0.38}, "localised_orbitals": [{"eV": 0.21, "spin": "down", "filling": 0.0, "share_on_the_near_atoms": 0.98, "largest_shares": {"N286": 0.5, "O217": 0.34}}, {"eV": 0.24, "spin": "up", "filling": 0.0, "share_on_the_near_atoms": 0.97, "largest_shares": {"N286": 0.51, "O217": 0.33}}], "included_correction_for_periodic_images_eV": 1.01, "near_atoms_angstrom": {"N286": [0.21, -0.15], "O217": [-1.0, -0.31, -0.07], "Al178": [1.67, 1.08, -0.09], "Al174": [0.93, -1.94, -0.7], "Al218": [-1.93, 1.37, 0.14], "O281": [-0.99, 1.71, 1.6], "O215": [1.17, 0.64, 2.43], "O278": [1.75, 1.19, -1.81], "O175": [2.74, -0.22], "O197": [-1.79, 1.61, -1.55], "Al273": [-0.6, 0.26, 2.83], "O206": [0.06, -2.02, -2.22], "O205": [-0.89, -1.55, 2.51], "O274": [1.5, 2.63, 0.64], "O169": [0.79, -3.16, 0.49], "O177": [2.48, -1.68, -1.55], "Al241": [2.52, 2.29], "O170": [-3.45, 0.8, 0.71], "Al214": [1.66, -2.06, -3.11], "Al255": [4.03, -0.9, -0.63], "Al262": [-4.48, -0.59, 0.39], "Al240": [-3.82, 1.09, 2.5]}}, "change of HSE06's formation energy in a cell of twice the area, eV": -0.05, "higher_forms_without_the_electronic_search": {"HSE06": [{"eV_higher": 0.28, "net_spin_moment_mu_B": 2, "new_bonds_angstrom": {"O170–Al218": 1.71, "Al174–O177": 1.78, "Al174–N286": 1.93, "O175–Al178": 1.78, "Al178–O274": 1.72, "Al178–O278": 1.72, "Al178–N286": 2.09, "O197–Al218": 1.71, "Al209–O261": 1.91, "O217–Al218": 1.98, "O217–N286": 1.22, "Al218–O281": 1.77}, "broken_bonds_angstrom": {"O170–Al178": 5.25, "Al174–O217": 2.66, "O175–Al218": 5.0, "O177–Al200": 2.6, "Al178–O197": 3.81, "Al178–O281": 3.24, "Al196–O234": 3.02, "Al209–O217": 3.84, "Al218–O274": 3.71, "Al218–O278": 4.22}}]}}, {"charge": "+2", "formation_energy_eV": {"HSE06": 3.06, "HISS": 2.44, "r²SCAN": 4.5}, "in_HSE06": {"net_spin_moment_mu_B": 1, "atoms": [{"atom": "N286", "bonds_angstrom": {"O217": 1.32, "Al174": 1.831, "Al178": 1.882}, "bond_angles_degrees": [105.9, 109.4, 142.0], "iao_charge": -0.41}, {"atom": "O217", "bonds_angstrom": {"N286": 1.32, "Al218": 1.801}, "bond_angles_degrees": [109.0], "iao_charge": -0.39, "iao_charge_in_the_clean_stack": -0.96}, {"atom": "O170", "bonds_angstrom": {"Al218": 1.739, "Al262": 1.769, "Al240": 1.823}, "bond_angles_degrees": [100.9, 117.6, 129.8], "iao_charge": -0.9, "iao_charge_in_the_clean_stack": -0.89}, {"atom": "Al178", "bonds_angstrom": {"O278": 1.744, "O274": 1.75, "O175": 1.811, "N286": 1.882}, "bond_angles_degrees": [90.0, 102.3, 108.8, 109.5, 118.2, 125.8], "iao_charge": 1.3, "iao_charge_in_the_clean_stack": 1.37}, {"atom": "Al174", "bonds_angstrom": {"O169": 1.729, "O206": 1.774, "O177": 1.825, "N286": 1.831}, "bond_angles_degrees": [89.4, 102.4, 112.3, 114.2, 116.3, 119.2], "iao_charge": 1.32, "iao_charge_in_the_clean_stack": 1.33}, {"atom": "O175", "bonds_angstrom": {"Al241": 1.795, "Al178": 1.811, "Al255": 1.839}, "bond_angles_degrees": [111.9, 119.5, 128.6], "iao_charge": -0.88, "iao_charge_in_the_clean_stack": -0.88}, {"atom": "Al218", "bonds_angstrom": {"O197": 1.733, "O170": 1.739, "O281": 1.793, "O217": 1.801}, "bond_angles_degrees": [95.6, 98.5, 102.2, 103.4, 113.4, 136.5], "iao_charge": 1.38, "iao_charge_in_the_clean_stack": 1.36}, {"atom": "O177", "bonds_angstrom": {"Al214": 1.795, "Al174": 1.825, "Al255": 1.957}, "bond_angles_degrees": [89.5, 121.2, 147.5], "iao_charge": -0.88, "iao_charge_in_the_clean_stack": -0.92}], "new_bonds_angstrom": {"O170–Al218": 1.74, "Al174–O177": 1.82, "Al174–N286": 1.83, "O175–Al178": 1.81, "Al178–O274": 1.75, "Al178–O278": 1.74, "Al178–N286": 1.88, "O197–Al218": 1.73, "Al209–O261": 1.93, "O217–Al218": 1.8, "O217–N286": 1.32, "Al218–O281": 1.79}, "broken_bonds_angstrom": {"O170–Al178": 5.09, "Al174–O217": 2.53, "O175–Al218": 4.84, "O177–Al200": 2.63, "Al178–O197": 3.73, "Al178–O281": 3.14, "Al196–O234": 2.96, "Al209–O217": 3.79, "Al218–O274": 3.68, "Al218–O278": 4.13}, "largest_move_of_a_host_atom_angstrom": {"within 5 Å": 3.41}, "hirshfeld_spins": {"N286": 0.53, "O217": 0.31}, "hyperfine_couplings_MHz": [{"atom": "O217", "isotope": "O-17", "isotropic": -34.3, "principal_values": [-151.7, 23.1, 25.7]}, {"atom": "N286", "isotope": "N-14", "isotropic": 26.3, "principal_values": [-6.7, -5.6, 91.1]}, {"atom": "Al174", "isotope": "Al-27", "isotropic": -27.1, "principal_values": [-29.1, -28.1, -24.2]}, {"atom": "Al178", "isotope": "Al-27", "isotropic": -24.6, "principal_values": [-26.6, -25.2, -22.1]}], "localised_orbitals": [{"eV": -1.04, "spin": "up", "filling": 1.0, "share_on_the_near_atoms": 0.59, "largest_shares": {"N286": 0.28, "O217": 0.2}}, {"eV": 2.52, "spin": "down", "filling": 0.0, "share_on_the_near_atoms": 0.97}], "included_correction_for_periodic_images_eV": 0.42, "near_atoms_angstrom": {"N286": [0.21, -0.02], "O217": [-1.1, -0.43, 0.01], "Al178": [1.56, 1.02, -0.11], "Al174": [0.87, -1.88, -0.64], "Al218": [-1.86, 1.2, 0.11], "O281": [-0.99, 1.71, 1.59], "O175": [2.76, -0.18], "O278": [1.78, 1.21, -1.83], "O215": [1.19, 0.65, 2.51], "Al273": [-0.6, 2.79], "O197": [-1.82, 1.61, -1.57], "O206": [0.06, -2.06, -2.2], "O274": [1.5, 2.6, 0.63], "O205": [-0.89, -1.58, 2.57], "O169": [0.79, -3.18, 0.51], "O177": [2.46, -1.68, -1.51], "Al241": [2.52, -0.51, 2.27], "O170": [-3.46, 0.82, 0.69], "Al214": [1.64, -2.08, -3.06], "Al255": [4.01, -0.89, -0.62], "Al262": [-4.47, -0.59, 0.38], "Al240": [-3.8, 1.11, 2.46]}}, "change of HSE06's formation energy in a cell of twice the area, eV": -0.07, "higher_forms_without_the_electronic_search": {"HSE06": [{"eV_higher": 0.12, "net_spin_moment_mu_B": 1, "new_bonds_angstrom": {"O170–Al218": 1.72, "Al174–O175": 1.94, "Al174–O177": 1.86, "Al174–N286": 1.85, "Al178–O274": 1.75, "Al178–O278": 1.73, "Al178–N286": 1.88, "O197–Al218": 1.76, "Al204–O267": 2.23, "Al209–O261": 1.91, "O217–Al218": 1.81, "O217–N286": 1.33, "Al218–O281": 1.78, "Al240–O269": 2.25}, "broken_bonds_angstrom": {"O170–Al178": 4.38, "Al174–O217": 2.73, "O175–Al218": 4.98, "Al178–O281": 2.75, "Al196–O234": 2.96, "O197–Al275": 3.21, "Al209–O217": 3.7, "Al218–O274": 3.59, "Al218–O278": 4.16}}], "r²SCAN": [{"eV_higher": 0.13, "net_spin_moment_mu_B": 1, "new_bonds_angstrom": {"O170–Al218": 1.72, "Al174–O175": 1.93, "Al174–O177": 1.87, "Al174–N286": 1.85, "Al178–O274": 1.75, "Al178–O278": 1.73, "Al178–N286": 1.88, "O197–Al218": 1.77, "Al204–O267": 2.27, "Al209–O261": 1.92, "O217–Al218": 1.81, "O217–N286": 1.35, "Al218–O281": 1.78, "Al240–O269": 2.25}, "broken_bonds_angstrom": {"O170–Al178": 4.38, "Al174–O217": 2.74, "O175–Al218": 4.98, "Al178–O281": 2.74, "Al196–O234": 2.95, "O197–Al275": 3.2, "Al209–O217": 3.66, "Al218–O274": 3.59, "Al218–O278": 4.16}}, {"eV_higher": 0.61, "net_spin_moment_mu_B": 1, "new_bonds_angstrom": {"O170–Al218": 1.75, "Al174–N286": 1.91, "O175–N286": 1.41, "Al178–O274": 1.75, "Al178–O278": 1.71, "Al178–N286": 1.92, "O197–Al218": 1.79, "Al209–O261": 1.91, "O217–Al218": 1.72, "Al218–O281": 1.8}, "broken_bonds_angstrom": {"O170–Al178": 4.48, "O175–Al218": 4.66, "Al178–O281": 2.81, "Al196–O234": 2.82, "O197–Al275": 3.33, "Al209–O217": 3.56, "Al218–O274": 3.64, "Al218–O278": 4.15}}, {"eV_higher": 0.75, "net_spin_moment_mu_B": 1, "new_bonds_angstrom": {"O170–Al218": 1.77, "Al174–O177": 1.87, "Al174–N286": 1.89, "O175–Al178": 1.77, "Al178–O217": 1.78, "Al178–O274": 1.74, "Al178–O278": 1.72, "O197–Al218": 1.76, "Al209–O261": 1.92, "O217–Al218": 1.91, "O217–N286": 1.39, "Al218–O281": 1.82, "Al218–N286": 1.97}, "broken_bonds_angstrom": {"O170–Al178": 5.19, "Al174–O217": 2.49, "O175–Al218": 4.6, "O177–Al200": 2.79, "Al178–O197": 3.98, "Al178–O281": 3.37, "Al196–O234": 3.0, "Al209–O217": 5.26, "Al218–O274": 3.68, "Al218–O278": 4.12, "Al253–O261": 2.29}}]}}, {"charge": "+1", "formation_energy_eV": {"HSE06": 4.5, "HISS": 4.42, "r²SCAN": 5.31}, "in_HSE06": {"net_spin_moment_mu_B": 0, "atoms": [{"atom": "N286", "bonds_angstrom": {"O217": 1.523, "Al174": 1.851, "Al178": 1.895, "Al218": 1.988}, "bond_angles_degrees": [60.3, 80.4, 106.5, 107.8, 111.8, 168.0], "iao_charge": -0.69}, {"atom": "O170", "bonds_angstrom": {"Al218": 1.756, "Al262": 1.779, "Al240": 1.832}, "bond_angles_degrees": [100.3, 118.1, 128.0], "iao_charge": -0.88, "iao_charge_in_the_clean_stack": -0.89}, {"atom": "Al178", "bonds_angstrom": {"O278": 1.72, "O274": 1.778, "O197": 1.816, "N286": 1.895}, "bond_angles_degrees": [89.3, 107.7, 109.7, 110.0, 113.2, 125.0], "iao_charge": 1.31, "iao_charge_in_the_clean_stack": 1.37}, {"atom": "Al174", "bonds_angstrom": {"O169": 1.813, "N286": 1.851, "O206": 1.885, "O177": 1.941, "O175": 1.956}, "iao_charge": 1.27, "iao_charge_in_the_clean_stack": 1.33}, {"atom": "O217", "bonds_angstrom": {"N286": 1.523, "Al218": 1.808, "Al276": 1.951}, "bond_angles_degrees": [72.7, 124.9, 150.7], "iao_charge": -0.56, "iao_charge_in_the_clean_stack": -0.96}, {"atom": "O175", "bonds_angstrom": {"Al241": 1.748, "Al255": 1.797, "Al174": 1.956}, "bond_angles_degrees": [103.6, 117.4, 134.3], "iao_charge": -0.89, "iao_charge_in_the_clean_stack": -0.88}, {"atom": "Al218", "bonds_angstrom": {"O170": 1.756, "O197": 1.788, "O217": 1.808, "O281": 1.829, "N286": 1.988}, "iao_charge": 1.33, "iao_charge_in_the_clean_stack": 1.36}, {"atom": "O281", "bonds_angstrom": {"Al248": 1.816, "Al218": 1.829, "Al273": 1.864}, "bond_angles_degrees": [106.1, 120.3, 125.2], "iao_charge": -0.9, "iao_charge_in_the_clean_stack": -0.9}], "new_bonds_angstrom": {"O170–Al218": 1.76, "Al174–O175": 1.96, "Al174–O177": 1.94, "Al174–N286": 1.85, "Al178–O274": 1.78, "Al178–O278": 1.72, "Al178–N286": 1.9, "O197–Al218": 1.79, "Al209–O261": 1.94, "O217–Al218": 1.81, "O217–Al276": 1.95, "O217–N286": 1.52, "Al218–O281": 1.83, "Al218–N286": 1.99}, "broken_bonds_angstrom": {"O170–Al178": 4.26, "Al174–O217": 2.73, "O175–Al218": 4.67, "Al178–O281": 2.82, "Al196–O234": 2.56, "O197–Al275": 3.26, "Al209–O217": 3.56, "Al218–O274": 3.5, "Al218–O278": 4.01}, "largest_move_of_a_host_atom_angstrom": {"within 5 Å": 3.25, "beyond": 0.3}, "localised_orbitals": [{"eV": -0.22, "spin": "both", "filling": 1.0, "share_on_the_near_atoms": 0.94, "largest_shares": {"N286": 0.47}}], "included_correction_for_periodic_images_eV": 0.09, "near_atoms_angstrom": {"N286": [-0.13, -0.22, -0.02], "Al178": [0.63, 1.43, -0.57], "O217": [-1.4, -0.54], "Al174": [1.12, -1.53, -0.42], "Al218": [-1.71, 0.96, 0.18], "O197": [-1.01, 1.98, -1.11], "O281": [-1.0, 1.66, 1.72], "O175": [2.62, -0.72, 0.53], "O278": [1.68, 1.27, -1.92], "O215": [1.19, 0.59, 2.53], "O206": [0.17, -2.09, -1.95], "Al273": [-0.59, 0.2, 2.8], "O274": [1.34, 2.65], "O205": [-0.94, -1.6, 2.58], "O169": [0.86, -3.01, 0.59], "Al276": [-1.48, -1.52, -2.46], "O177": [2.54, -1.42, -1.73], "Al241": [2.5, -0.59, 2.27], "O170": [-3.38, 0.76, 0.69], "Al255": [4.0, -0.9, -0.62], "Al248": [-1.46, 3.25, 2.45], "Al262": [-4.47, -0.61, 0.37], "Al240": [-3.8, 1.1, 2.44]}}, "change of HSE06's formation energy in a cell of twice the area, eV": -0.02, "higher_forms_without_the_electronic_search": {"r²SCAN": [{"eV_higher": 0.4, "net_spin_moment_mu_B": 0, "new_bonds_angstrom": {"O170–Al218": 1.78, "Al174–O177": 1.93, "O175–Al178": 1.83, "Al178–O274": 1.75, "Al178–O278": 1.76, "Al178–N286": 1.94, "Al194–O281": 2.14, "O197–Al218": 1.72, "Al209–O261": 1.94, "O212–Al228": 2.02, "O217–Al218": 1.76, "O217–Al276": 2.07, "Al218–N286": 1.84, "Al273–N286": 2.03, "O281–N286": 1.52}, "broken_bonds_angstrom": {"O170–Al178": 4.72, "O175–Al218": 4.45, "O177–Al200": 2.42, "Al178–O197": 3.81, "Al178–O281": 2.8, "Al196–O234": 2.81, "Al209–O217": 3.62, "Al218–O274": 4.08, "Al218–O278": 3.62}}, {"eV_higher": 0.71, "net_spin_moment_mu_B": 0, "new_bonds_angstrom": {"Al174–N286": 1.84, "Al178–N286": 1.86, "Al218–N286": 1.83}}, {"eV_higher": 2.15, "net_spin_moment_mu_B": 0, "new_bonds_angstrom": {"Al174–O177": 1.92, "Al174–N286": 1.81, "Al178–N286": 1.85, "Al195–O217": 1.93, "Al218–N286": 1.85}, "broken_bonds_angstrom": {"Al174–O217": 3.28, "O177–Al200": 2.58, "Al196–O234": 2.83}}]}}, {"charge": "0", "formation_energy_eV": {"HSE06": 5.23, "HISS": 5.31, "r²SCAN": 5.18}, "in_HSE06": {"net_spin_moment_mu_B": 1, "atoms": [{"atom": "N286", "bonds_angstrom": {"Al218": 1.853, "Al174": 1.863, "Al178": 1.879}, "bond_angles_degrees": [114.6, 119.4, 125.3], "iao_charge": -0.77}], "new_bonds_angstrom": {"Al174–N286": 1.86, "Al178–N286": 1.88, "Al218–N286": 1.85}, "largest_move_of_a_host_atom_angstrom": {"within 5 Å": 0.17, "beyond": 0.05}, "hirshfeld_spins": {"N286": 0.74}, "hyperfine_couplings_MHz": [{"atom": "N286", "isotope": "N-14", "isotropic": 22.1, "principal_values": [-17.4, -17.1, 100.8]}, {"atom": "Al178", "isotope": "Al-27", "isotropic": -36.1, "principal_values": [-37.3, -36.3, -34.8]}, {"atom": "Al218", "isotope": "Al-27", "isotropic": -33.5, "principal_values": [-35.0, -33.3, -32.3]}, {"atom": "Al174", "isotope": "Al-27", "isotropic": -29.6, "principal_values": [-31.7, -30.2, -26.9]}], "localised_orbitals": [{"eV": 2.36, "spin": "down", "filling": 0.0, "share_on_the_near_atoms": 0.97, "largest_shares": {"N286": 0.71}}], "included_correction_for_periodic_images_eV": 0.0, "near_atoms_angstrom": {"N286": [0.0, 0.0, 0.0], "Al218": [1.59, 0.95, -0.12], "Al174": [-0.17, -1.84, -0.22], "Al178": [-1.54, 1.07, 0.09], "O281": [-0.93, 1.7, 1.7], "O217": [-1.75, -2.1, 0.3], "O206": [-0.09, -1.95, -2.01], "O278": [1.77, 1.21, -1.81], "O197": [-1.78, 1.56, -1.58], "O215": [1.24, 0.62, 2.55], "O175": [2.86, -0.14, 0.55], "Al273": [-0.56, 0.26, 2.86], "O274": [1.49, 2.58, 0.63], "O205": [-0.79, -1.54, 2.7], "O169": [0.79, -3.04, 0.63], "O170": [-3.19, 0.69, 0.63], "O177": [2.62, -1.32, -1.77]}}, "change of HSE06's formation energy in a cell of twice the area, eV": -0.01, "higher_forms_without_the_electronic_search": {"r²SCAN": [{"eV_higher": 1.03, "net_spin_moment_mu_B": 1, "new_bonds_angstrom": {"O170–Al218": 1.8, "Al174–O175": 1.99, "Al174–O177": 1.9, "Al174–N286": 1.84, "Al178–O274": 1.76, "Al178–O278": 1.73, "Al178–N286": 1.85, "O197–Al218": 1.82, "Al209–O261": 1.96, "O217–Al218": 1.81, "O217–Al262": 1.95, "O217–Al276": 1.84, "Al218–O281": 1.96, "Al218–N286": 1.94}, "broken_bonds_angstrom": {"O170–Al178": 4.28, "Al174–O217": 3.71, "O175–Al218": 4.73, "Al178–O281": 2.76, "Al189–O233": 2.55, "O197–Al275": 3.33, "Al209–O217": 3.45, "Al218–O274": 3.61, "Al218–O278": 3.93, "O237–Al262": 2.83}}, {"eV_higher": 1.67, "net_spin_moment_mu_B": 1, "new_bonds_angstrom": {"Al174–O177": 1.95, "Al174–N286": 1.79, "Al178–N286": 1.83, "Al195–O217": 1.97, "Al218–N286": 1.83}, "broken_bonds_angstrom": {"Al174–O217": 3.17, "O177–Al200": 2.54, "Al196–O234": 2.81}}]}}, {"charge": "−1", "formation_energy_eV": {"HSE06": 6.56, "HISS": 7.24, "r²SCAN": 6.01}, "in_HSE06": {"net_spin_moment_mu_B": 0, "atoms": [{"atom": "N286", "bonds_angstrom": {"Al174": 1.809, "Al218": 1.832, "Al178": 1.846, "Al273": 2.162}, "bond_angles_degrees": [85.8, 108.1, 110.9, 113.3, 116.3, 118.0], "iao_charge": -1.14}], "new_bonds_angstrom": {"Al174–N286": 1.81, "Al178–N286": 1.85, "Al218–N286": 1.83, "Al273–N286": 2.16}, "largest_move_of_a_host_atom_angstrom": {"within 5 Å": 0.34, "beyond": 0.11}, "localised_orbitals": [{"eV": 0.0, "spin": "both", "filling": 1.0, "share_on_the_near_atoms": 0.67, "largest_shares": {"N286": 0.38}}], "included_correction_for_periodic_images_eV": 0.12, "near_atoms_angstrom": {"N286": [-0.04, -0.04, 0.42], "Al218": [1.46, 0.88, -0.06], "Al174": [-0.2, -1.76, -0.14], "Al178": [-1.5, 1.05, 0.11], "Al273": [-0.49, 0.22, 2.52], "O281": [-0.96, 1.86, 1.68], "O278": [1.71, 1.18, -1.77], "O206": [-0.11, -1.93, -1.95], "O217": [-1.81, -2.09, 0.28], "O197": [-1.77, 1.52, -1.57], "O175": [2.85, -0.15, 0.56], "O274": [1.5, 2.57, 0.65], "O215": [1.32, 0.68, 2.68], "O169": [0.76, -3.05, 0.65], "O205": [-0.81, -1.61, 2.73], "O170": [-3.2, 0.71, 0.61], "O177": [2.61, -1.33, -1.76]}}, "change of HSE06's formation energy in a cell of twice the area, eV": -0.02, "higher_forms_without_the_electronic_search": {"r²SCAN": [{"eV_higher": 0.33, "net_spin_moment_mu_B": 0, "new_bonds_angstrom": {"Al174–N286": 1.84, "Al178–O217": 1.95, "Al178–N286": 1.83, "Al194–O281": 1.91, "O215–Al222": 2.28, "Al218–N286": 1.82, "Al273–N286": 2.19}, "broken_bonds_angstrom": {"Al178–O281": 3.2}}, {"eV_higher": 1.84, "net_spin_moment_mu_B": 0, "new_bonds_angstrom": {"Al174–O177": 2.03, "Al174–N286": 1.78, "Al178–N286": 1.82, "Al195–O217": 1.85, "Al218–N286": 1.82}, "broken_bonds_angstrom": {"Al174–O217": 2.93, "O177–Al200": 2.54, "Al196–O234": 2.77}}]}}], "to_add_to_HSE06's_formation_energies_eV": {"with O from amorphous Al₂O₃ that is in equilibrium with the element Al": -5.0}, "charges_tried_and_not_held": {"r²SCAN": {"+5": "a hole lay in the stack's own filled states, wholly or in part", "+3": "a hole lay in the stack's own filled states, wholly or in part"}}, "agreement_of_the_functionals": {"formation_energies_of_one_sign": "7 of 7"}, "run_times": ["r²SCAN relaxation in our DFT code (285 atoms): 55 s on 16 vCPUs (AMD EPYC).", "search of the defect's forms with the learned potential PET-MAD, 2 runs (285 atoms): 262 to 295 s each on 16 vCPUs (AMD EPYC, Intel Xeon).", "r²SCAN single point with a search for lower states in our DFT code (285 atoms): 111 s on 16 vCPUs (AMD EPYC).", "r²SCAN rough single points on the proposed forms in our DFT code, 4 runs (285 atoms): 67 to 200 s each on 16 vCPUs (AMD EPYC 9755, Intel Xeon, Intel Xeon 6975P-C).", "r²SCAN relaxation in our DFT code, 31 runs (285 atoms): 11 to 36 s each on one H100.", "relaxations with a learned potential, and not DFT, 7 runs (285 atoms): 9 to 20 s each on one shared H100.", "r²SCAN single point with a search for lower states in our DFT code, 7 runs (285 atoms): 13 to 38 s each on one H100.", "HSE06 relaxation in our DFT code (285 atoms): 322 s on 16 vCPUs (AMD EPYC).", "HSE06 single point with a search for lower states in our DFT code (285 atoms): 36 s on one H200.", "HSE06 relaxation in our DFT code, 19 runs (285 to 570 atoms): 18 to 141 s each on one H100.", "HSE06 single point with a search for lower states in our DFT code, 14 runs (285 atoms): 36 to 164 s each on one H100.", "HISS single point with a search for lower states in our DFT code, 7 runs (285 atoms): 51 to 109 s each on one H100.", "HISS single point with a search for lower states in our DFT code (285 atoms): 59 s on one H200.", "TASK single point with a search for lower states in our DFT code, 7 runs (285 atoms): 12 to 47 s each on one H100.", "TASK single point with a search for lower states in our DFT code (285 atoms): 141 s on 16 vCPUs (AMD EPYC).", "HSE06 relaxation in our DFT code (570 atoms): 31 s on one H200."]}